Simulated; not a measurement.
{"formula": "BaH2SiP4O14", "space_group": "P-1", "property": "effective masses", "method": {"name": "r²SCAN without spin–orbit coupling or phonons, as the bare bands' conductivity masses, averaged over each edge's carriers at 300 K", "program": "The DFT code and BoltzTraP2 26.3.1", "known_error": "We have no test on bands as narrow as its holes', whose masses depend strongly on the functional, and whose real carriers often hop as small polarons, while in our tests the electrons' masses of 12 semiconductors were 8% off HSE06's."}, "notes": ["A carrier's mass is the harmonic mean over directions.", "The distance to the next band is the least at one k-point, among the states within 0.1 eV of the edge.", "The remaining notes are on the crystal's structure and ground state.", "The gap in r²SCAN is typically 20 to 30% too narrow, by our tests."], "structure": {"cell": {"a": 4.614, "b": 6.613, "c": 9.024, "alpha": 75.14, "beta": 85.55, "gamma": 75.82}, "sites": [["Ba", "1a", 0, 0, 0], ["H", "2i", 0.4582, 0.4583, 0.1693], ["Si", "1b", 0, 0, 0.5], ["P", "2i", 0.0954, 0.5614, 0.7376], ["P", "2i", 0.4138, 0.1687, 0.6651], ["O", "2i", 0.0736, 0.2285, 0.3642], ["O", "2i", 0.1137, 0.5613, 0.1658], ["O", "2i", 0.1491, 0.0743, 0.6483], ["O", "2i", 0.2884, 0.4258, 0.6267], ["O", "2i", 0.3206, 0.6118, 0.8349], ["O", "2i", 0.3542, 0.8524, 0.4616], ["O", "2i", 0.4871, 0.9093, 0.172]], "relaxed_in": "r²SCAN", "starting_structure": "a measured one from the Crystallography Open Database"}, "values": {"electron_mass_mₑ": 0.56, "electron_masses_by_direction_mₑ": {"at 25° from [1−1−1]": 0.49, "at 6° from a": 0.57, "at 8° from [01−1]": 0.64}, "electron_density_of_states_mass_mₑ": 0.55, "effective_density_of_conduction_states_at_300_K_per_cm3": 1e+19, "conduction_bottom_at": "Γ", "distance_to_the_next_conduction_band_eV": 1.37, "hole_mass_mₑ": 7.9, "hole_masses_by_direction_mₑ": {"at 16° from [111]": 4.5, "at 13° from [11−1]": 7.7, "at 15° from [1−10]": 33}, "hole_density_of_states_mass_mₑ": 12, "effective_density_of_valence_states_at_300_K_per_cm3": 1e+21, "valence_top_at": "Γ", "distance_to_the_next_valence_band_eV": 0.04}, "ground_state": {"method": "r²SCAN", "program": "dft", "energy_above_hull_meV_per_atom": 0, "magnetic_order": "none"}, "run_times": {"this_property": ["r²SCAN single point with band energies, 5 runs (22 atoms, 40 k-points): from 12 s (bands at 263 k-points) to 27 s (bands at 320 k-points) on 16 vCPUs (AMD EPYC), summing to 80 s.", "BoltzTraP2, band interpolation and Boltzmann transport (22 atoms, 6 bands, 650 irreducible k-points): 13 s on 4 vCPUs (AMD EPYC).", "Together these used 22 vCPU-minutes."]}}